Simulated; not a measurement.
{"formula": "MgNiCo2O6", "space_group": "P-1", "property": "a calculation that gave no result", "of": {"calculation": "magnetocrystalline anisotropy", "settings": {"functional": "r2SCAN", "self-consistent": false}}, "method": {"name": "magnetocrystalline anisotropy, for the crystal as relaxed in r²SCAN+U (U = 2.4 eV on Ni and 2.3 eV on Co)", "program": "dft"}, "notes": ["The remaining notes are on the crystal's structure and ground state.", "The crystal's structure is within 0.1 Å of space group C2/m.", "In our tests on oxides, the gap in r²SCAN with a U missed measured ones by 0.5 eV on average, and was about as often too wide as too narrow.", "r²SCAN+U can choose the wrong magnetic order, or give one to a crystal that really has none.", "With a U, an order of the d orbitals can distort a crystal far more than it really does."], "structure": {"cell": {"a": 2.852, "b": 5.914, "c": 6.335, "alpha": 103.28, "beta": 102.42, "gamma": 90.19}, "sites": [["Mg", "1a", 0, 0, 0], ["Ni", "1c", 0, 0.5, 0], ["Co", "2i", 0.32, 0.176, 0.6522], ["O", "2i", 0.1498, 0.6241, 0.3345], ["O", "2i", 0.1789, 0.0417, 0.3454], ["O", "2i", 0.4898, 0.2389, 0.9643]], "relaxed_in": "r²SCAN+U (U = 2.4 eV on Ni and 2.3 eV on Co)", "starting_structure": "a calculated one from the Materials Project"}, "ground_state": {"method": "r²SCAN+U", "program": "dft", "energy_above_hull_meV_per_atom": 133, "magnetic_order": "antiferromagnetic"}, "notes_on_the_results": {"notes": ["The anisotropy is not settled, since the spins' response to spin–orbit coupling comes out unstable. An unstable response may be the method's fault, or the calculated collinear order may be no minimum.", "The remaining notes are on the crystal's structure and ground state.", "The crystal's relaxation began in space group C2/m with 10 atoms in the primitive cell, and didn't keep that symmetry.", "Another structure of this formula, one from the Materials Project in space group Cm, lies 8 meV per atom below the crystal."]}, "run_times": {"this_calculation": ["r²SCAN single point with force-theorem magnetic anisotropy, stopped by an error, 3 runs (20 atoms, 48 k-points, spin-polarised): 64 s to 1.9 min each on 16 vCPUs (Intel Xeon), summing to 4.0 min."]}}